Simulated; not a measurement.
{"material": "amorphous Al₈₅Sc₁₅ oxynitride with 50% N", "nominal_atomic_percent": {"Al": 38.64, "N": 27.27, "O": 27.27, "Sc": 6.82}, "how_its_cells_were_made": "The learned potential PET-MAD-S 1.6 cooled 6 melts of about 99 atoms (starting temperature 3500 to 3900 K) at 76 to 87 K/ps, with its pressure corrected to DFT's, to 45% of their starting temperature, and then to 300 K in a few ps. VASP, in r²SCAN+rVV10 without spin, then relaxed each glass's atoms and volume at 0 K. Springs kept the hot anions from pairing. So fast a quench leaves more disorder than a real glass has, and the composition may really crystallise or unmix.", "cell": "Number 1 of 6. One cell's values scatter about the glass's.", "atoms_in_the_cell": {"Al": 38, "N": 27, "O": 27, "Sc": 7}, "structure": {"method": "A learned potential's quench, last relaxed in r²SCAN+rVV10 by our DFT code.", "cubic_cell_side_angstrom": 10.451, "positions_angstrom": {"Al": [[8.18, 8.63, 6.75], [10.37, 4.19, 6.74], [8.49, 8.34, 4.03], [4.07, 1.35, 10.22], [4.73, 4.72, 1.13], [3.87, 5.52, 7.29], [2.68, 3.34, 8.11], [7.18, 1.74, 0.14], [2.39, 6.07, 9.92], [9.78, 6.67, 9.06], [5.65, 8.03, 6.22], [8.16, 2.06, 7.79], [4.34, 9.39, 4.05], [6.37, 9.76, 8.95], [8.13, 7.7, 0.74], [5.44, 6.96, 9.54], [2.51, 9.32, 6.37], [7.41, 0.53, 3.11], [0.63, 2.48, 2.88], [1.95, 4.76, 2.24], [3.66, 7.14, 1.7], [5.67, 3.6, 8.77], [0.66, 1.69, 6.29], [1.25, 1.03, 10.29], [9.07, 9.92, 9.39], [7.09, 3.52, 2.44], [3.36, 8.99, 9.54], [10.06, 10.14, 1.96], [3.23, 6.67, 4.6], [4.92, 3.83, 5.71], [0.7, 8.8, 10.15], [7.64, 4.62, 9.84], [9.08, 4.72, 1.37], [2.62, 10.17, 2.18], [8.63, 2.37, 4.96], [1.2, 7.8, 3.55], [0.05, 10.28, 4.53], [2.12, 4.09, 5.13]], "N": [[6.54, 9.37, 7.17], [8.93, 4.06, 5.53], [7.72, 0.71, 9.12], [9.46, 9.04, 0.55], [2.0, 7.86, 5.32], [4.0, 8.85, 2.27], [6.6, 8.28, 10.17], [1.03, 9.48, 2.97], [10.34, 1.75, 4.55], [3.58, 5.14, 5.51], [2.29, 3.32, 3.46], [7.91, 5.1, 2.82], [3.78, 7.33, 10.21], [4.44, 3.7, 7.54], [7.47, 7.37, 5.47], [7.4, 3.75, 8.25], [0.91, 7.08, 9.83], [2.36, 6.5, 2.92], [0.13, 4.28, 2.27], [8.66, 6.02, 0.0], [8.91, 10.05, 3.4], [7.9, 3.34, 0.71], [6.04, 10.11, 3.91], [2.98, 4.82, 0.72], [0.47, 1.29, 1.45], [1.61, 3.18, 6.66], [9.72, 5.78, 7.49]], "O": [[9.97, 7.21, 3.94], [5.77, 5.12, 9.96], [2.57, 8.96, 8.04], [3.22, 0.35, 3.79], [4.81, 7.52, 4.65], [4.24, 9.56, 5.91], [6.83, 0.57, 1.4], [3.54, 1.16, 1.38], [6.26, 4.83, 5.24], [1.27, 0.07, 6.02], [5.14, 6.78, 7.65], [2.53, 5.18, 8.38], [0.79, 5.28, 5.32], [2.16, 9.77, 0.25], [9.05, 8.38, 8.33], [7.6, 2.23, 3.51], [9.87, 2.3, 7.48], [5.14, 6.18, 2.07], [2.57, 1.98, 9.37], [7.61, 1.53, 6.18], [4.68, 10.25, 9.54], [0.29, 10.44, 9.2], [5.34, 3.45, 2.19], [9.57, 9.02, 5.69], [4.87, 2.25, 5.05], [5.5, 2.33, 9.97], [7.46, 7.86, 2.46]], "Sc": [[5.9, 9.16, 1.7], [0.24, 7.14, 6.12], [9.66, 5.16, 3.93], [6.45, 6.25, 3.72], [3.95, 2.11, 3.22], [7.74, 5.25, 6.57], [5.84, 0.55, 5.74]]}}, "density": {"method": "The volume that VASP's r²SCAN+rVV10 gave after the learned potential's quench.", "known_error": "It was 4% from the measured density (root mean square) in 45 oxide glasses and dense films.", "g_per_cm3": 3.13}, "thermal_conductivity": {"method": "Calculated by the harmonic theory of Allen and Feldman, in r²SCAN+rVV10 without spin, by our plane-wave PAW DFT code. That relaxed the cell's atoms again at its volume, to 0.003 eV/Å, and found its force constants by perturbation theory, at 500 eV and Γ. They were interpolated to 4×4×4 wavevectors, with the long-ranged forces of the Born charges. A mode's diffusivity sums its couplings to the others by the heat flux, and we gave that sum's delta function a Gaussian's standard deviation of 1.5 meV, which is four spacings of the lower half of the modes. The modes have Bose–Einstein statistics, and the structure is frozen at every temperature. Anharmonicity, the long free paths of sound waves, any electrons' heat and a film's interfaces are left out.", "known_error": "It usually reads low, and it failed its check on films. For about 55 bulk oxide glasses at room temperature, it gave a median 0.8 of the measured value, and 0.65 to 1.1 for eight in ten. About a quarter of those were measured as diffusivities, which we multiplied by our own heat capacities. For 19 oxide and nitride films the median was 0.8 too, but that range was 0.5 to 1.6, and it predicted the changes between one laboratory's films no better than assuming none. In–Zn and In–Ga–Zn oxides read 0.45 to 0.75, and no oxide of Hf or Zr could be checked. Other temperatures are nearly unchecked, and the cold values can be much lower still, as Si₃N₄'s was at 100 K.", "cautions": ["Some of these results are doubtful; see the notes after them."], "at_300_k_w_per_m_k": 1.43, "along_x_y_and_z_at_300_k_w_per_m_k": [1.47, 1.43, 1.4], "by_temperature_w_per_m_k": {"100 K": 0.554, "150 K": 0.881, "200 K": 1.13, "250 K": 1.3, "300 K": 1.43, "400 K": 1.6, "500 K": 1.69, "600 K": 1.75}, "notes_on_the_results": {"cautions": ["In this cell, halving or doubling the Gaussian changes the value at 100 K by 17%."]}}, "dielectric_response": {"method": "Perturbation theory in r²SCAN+rVV10 by our DFT code, on a shifted 2×2×2 mesh, with the ions' part from the harmonic modes at Γ. One soft mode can dominate that part in a cell.", "known_error": "These weren't themselves checked against measurements. In 356 oxide cells both constants were a median 2% above those of a method in VASP, whose static constant erred by about 25% against measured oxides. That one was 1.6 to 1.8 times too high for five of nine films with much La or Zr, and only 0.4 to 0.6 of the four highest measured constants, those of Nb₂O₅, SrTa₂O₆, LaLuO₃ and a bismuth borate.", "electronic_dielectric_constant": 3.83, "static_dielectric_constant": 9.76, "mean_born_charges_e": {"Al": 2.64, "N": -2.45, "O": -2.13, "Sc": 3.36}}, "run_times": ["r²SCAN+rVV10 relaxation, perturbation theory with a field and Allen–Feldman sums in our DFT code (99 atoms): 347 s on 16 vCPUs (AMD EPYC)."]}